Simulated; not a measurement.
{"formula": "LiTi2O4", "space_group": "Fd-3m", "property": "relaxed structure and ground state", "method": {"name": "r²SCAN+D3", "program": "dft", "in_general": "The crystal is relaxed with density functional theory in a plane-wave PAW code, using r²SCAN+D3, with spin. That is r²SCAN, a meta-GGA functional, with the D3(BJ) correction for dispersion forces. DFT starts from a learned potential's guess (PET-MAD or PET-OMat) where that lies near the starting structure, and from the starting structure too where the guess goes far. A few collinear magnetic orders are tried wherever a moment survives, and the relaxation keeps the starting symmetry unless such an order lowers it. All this is at 0 K, for perfectly ordered crystals, without zero-point energy, spin–orbit coupling or a Hubbard U. D3 adds an attraction between pairs of atoms, whose strength goes by their elements and their numbers of neighbours. It is used with Becke–Johnson damping and without its three-body term. D4 has one, but its pair terms differ too, since they depend on charges and have other fitted numbers. In the binding between layers, chains or molecules, that difference outweighed the triples in about half of 38 crystals that we compared. For some elements the pairs' strength can change abruptly with the number of neighbours, which put steps of up to 75 meV per atom in the energies of their measured crystals as we scaled the cells. Such steps turned up with Cr, Mn, Fe, Co, Ni, Ge, Mo, Tc, Ru, Pd, In, Sn, W, Re, Tl and Pb, though seldom with some of them.", "caveats": ["The ground state's runs didn't search the filling of the open d or f shell, so a state of lower energy, perhaps with a gap, may have been missed."]}, "values": {"volume_Å3_per_atom": 10.4, "density_g_per_cm3": 3.8, "formation_energy_eV_per_atom": -3.125, "band_gap_eV": 0.0, "magnetic_order": "ferromagnetic", "net_spin_moment_μB_per_formula_unit": 0.58, "largest_atomic_spin_moment_μB": 0.2}, "structure": {"origin_choice": 2, "cell": {"a": 8.351}, "sites": [["Li", "8a", 0.125, 0.125, 0.125], ["Ti", "16d", 0.5, 0.5, 0.5], ["O", "32e", 0.262, 0.262, 0.262]], "relaxed_in": "r²SCAN+D3", "starting_structure": "a measured one from the Crystallography Open Database", "before_relaxation": {"space_group": "Fd-3m", "origin_choice": 2, "cell": {"a": 8.391}, "sites": [["Li", "8a", 0.125, 0.125, 0.125], ["Ti", "16d", 0.5, 0.5, 0.5], ["O", "32e", 0.265, 0.265, 0.265]]}}, "measured": ["Measured at an unlisted temperature: a = 8.391 Å (Deschanvres et al., Materials Research Bulletin, 1971; COD 1001100). The relaxed volume is 1.4% smaller. In the measured cell, the relaxed fractional coordinates put every atom within 0.05 Å of its measured place."], "notes_on_the_results": {"notes": ["Relaxed LiTi₂O₄: space group Fd-3m, 14 atoms in the primitive cell, 10.40 Å³ per atom, 3.80 g/cm³", "Neighbours: Li has 4 O at 1.98 Å [LiO₄ tetrahedron]. Ti has 6 O at 1.99 Å [TiO₆ octahedron, angles 84 to 96°]. O has 1 Li at 1.98 Å and 3 Ti at 1.99 Å. The shortest Ti–Ti distance is 2.95 Å, Li–Ti 3.46 Å and Li–Li 3.62 Å.", "Formation energy: −3.125 eV per atom, from bcc Li (space group Im-3m), ω-Ti (space group P6/mmm; r²SCAN+D3 puts this form 22 meV per atom lower than hcp Ti) and O₂ molecules.", "Magnetism: undecided, since the lowest states are too close to rank with confidence. One has no moments, and the results here are for another, which is ferromagnetic, with a net moment of 0.58 μB per formula unit (μ₀M = 0.092 T). The moments within atomic spheres, whose radii are about 0.4 of each atom's shortest bond and so grow with it, are Ti 0.20 μB.", "This is the lowest state found from six collinear starts. On the structure relaxed from parallel spins, rougher runs with fewer k-points give the states these energies in meV per Ti: parallel, 0; parallel (0.1 μB on Ti), +0.1; no moments, +0.5. With the full k-points, and relaxed only where that promised a gain, the best other state lies 3.5 meV per Ti higher.", "Band gap (r²SCAN+D3): none, so it is a metal. Its electrons could fill whole bands, but these overlap the next by at least 0.83 eV. The density of states at the Fermi level, averaged over about 0.1 eV, is 0.29 per eV per atom. Its spin polarisation is 23%, in favour of the majority spin."]}, "run_times": {"this_calculation": ["r²SCAN+D3 single point, 11 runs: from 3 s (14 atoms, 5×5×5 k-mesh, light settings) to 12 s (28 atoms, 64 k-points, spin-polarised, light settings) on 4 vCPUs (AMD EPYC), summing to 80 s.", "r²SCAN+D3 relaxation (14 atoms, 7×7×7 k-mesh, spin-polarised, 6 steps): 5 s on 16 vCPUs (AMD EPYC).", "r²SCAN+D3 single point with band energies (14 atoms, 9×9×9 k-mesh, bands at 68 k-points, spin-polarised): 10 s on 16 vCPUs (AMD EPYC).", "s-dftd3, D3 dispersion energies at several volumes (14 atoms): 1 s on 4 vCPUs (AMD EPYC).", "Together these used 9.4 vCPU-minutes."]}}